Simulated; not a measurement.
{"formula": "Pd", "space_group": "Fm-3m", "property": "the elastic constants, and the bulk, shear and Young's moduli", "method": {"name": "small strains, starting from the crystal as relaxed in revPBE", "program": "our DFT code", "run_in": "revPBE", "as_run": ["Our DFT code strained the relaxed crystal, in revPBE."], "in_general": "The cell is strained slightly along each independent direction, its atoms are relaxed, and the elastic constants are read from the stresses, in the ground state's own method and magnetic order. The moduli are Hill's means for a dense polycrystal at 0 K. They say how a perfect crystal gives at first, and nothing of when it yields or breaks. Our DFT code, VASP or ABINIT gives the forces and stresses, and our own scripts fit the constants to them. Outside our DFT code they also relax the atoms, and they correct VASP's stress for its cutoff."}, "notes": ["Our DFT code strained the relaxed crystal, in revPBE."], "caution": "Some of these results are doubtful; see the notes after them.", "values": {"bulk_modulus_in_GPa": 151, "shear_modulus_in_GPa": 43, "Young's_modulus_in_GPa": 118}, "structure": {"cell": {"a": 3.971}, "sites": [["Pd", "4a", 0, 0, 0]], "relaxed_in": "revPBE", "starting_structure": "a measured one from the Crystallography Open Database"}, "notes_on_the_results": {"notes": ["Elastic constants in GPa (atoms relaxed under strains of about 2%): C₁₁ = 180, C₁₂ = 137, C₄₄ = 68.1.", "A polycrystal, by Hill's mean: bulk modulus 151 GPa, shear modulus 43.0 GPa, Young's modulus 118 GPa, Poisson's ratio 0.37. The crystal is so anisotropic that the mean is only a rough guide, since Reuss's and Voigt's bounds put the shear modulus between 36.6 and 49.5 GPa."]}, "run_times": {"this_calculation": ["Our DFT code, revPBE relaxation in a fixed cell for the elastic constants, 2 runs (1 atom, 29×29×29 k-mesh, spin-polarised, 1 step): 8 to 20 s each on 16 vCPUs.", "Our DFT code, revPBE relaxation in a fixed cell for the elastic constants (1 atom, 29×29×29 k-mesh, spin-polarised, 1 step): 6 s on 4 vCPUs (AMD EPYC).", "Together these used 7.9 vCPU-minutes."]}}